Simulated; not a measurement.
{"formula": "Na3Ce3ThS8", "space_group": "R-3m", "property": "relaxed structure and formation energy", "method": {"name": "r²SCAN+rVV10", "program": "our DFT code"}, "notes": ["A learned potential took the relaxation's first steps, and DFT finished it. No distortion of lower symmetry was looked for, except any that an order of spins or orbitals brings, so the crystal may be unstable against one.", "The values with spin–orbit coupling rest on a further run, with no atom moved and the spins started along c. All the others leave it out. In our tests on ThN and ThTe, the coupling raised the formation energy by 0.01 eV per atom in our DFT code, but by 0.06 and 0.03 in VASP.", "The hull is built from a list of measured and predicted phases of these elements, in the same method. Most of those were relaxed by a learned potential and then loosely by DFT, which in a few left the potential's cell as it was.", "In our tests the cohesive energies of Th to Cm missed by up to 1 eV per atom.", "A label such as S1 counts that element's sites, in the structure's order.", "The formation energy is relative to bcc Na, fcc Ce, fcc Th and orthorhombic S₈.", "Our list of phases has no other structure of this formula, so none was compared.", "r²SCAN leaves the 4f electron of trivalent Ce at the Fermi level, which can make an insulator a metal. A partly filled 4f shell has several states in r²SCAN, and a calculation can end in one that is up to 0.1 eV per atom above the lowest.", "Thorium has no stable isotope, so this crystal is radioactive.", "r²SCAN+rVV10 can choose the wrong magnetic order, or give one to a crystal that really has none.", "The moment on Ce is the spin alone, without the orbital moment, which opposes the spin and is usually larger."], "caution": "Some of these results are doubtful; see the notes after them.", "structure": {"cell": {"a": 8.36, "c": 19.465}, "sites": [["Na", "9d", 0.5, 0, 0.5], ["Ce", "9e", 0.5, 0, 0], ["Th", "3a", 0, 0, 0], ["S", "6c", 0, 0, 0.2546], ["S", "18h", 0.162, 0.838, 0.0769]], "relaxed_in": "r²SCAN+rVV10", "before_relaxation": {"source": "a calculated one from the Alexandria database", "space_group": "R-3m", "cell": {"a": 8.337, "c": 19.967}, "sites": [["Na", "9d", 0.5, 0, 0.5], ["Ce", "9e", 0.5, 0, 0], ["Th", "3a", 0, 0, 0], ["S", "6c", 0, 0, 0.2564], ["S", "18h", 0.1631, 0.8369, 0.0749]]}}, "values": {"formation_energy_eV_per_atom": -2.084, "energy_above_hull_meV_per_atom": 43, "cohesive_energy_eV_per_atom": 5.24, "band_gap_eV": 0.91, "gap_is_direct": true, "least_direct_gap_eV": 0.91, "density_g_per_cm3": 4.14, "volume_Å3_per_atom": 26.18, "magnetic_order": "ferrimagnetic", "kind_of_order_is_decided_in_this_method": false, "net_moment_μB_per_formula_unit": 1.0, "formation_energy_with_spin_orbit_eV_per_atom": -2.083, "band_gap_with_spin_orbit_eV": 0.85, "dimensions_of_bonding": 3, "is_polar": false, "nearest_neighbours_Å": {"Th–S": 2.78, "Ce–S": 2.86, "Na–S": 2.95}, "neighbours": {"Na": "6 S (4 at 2.95 and 2 at 2.96 Å) [NaS₆ octahedron, angles 87 to 93°]", "Ce": "6 S (2 at 2.86 and 4 at 2.87 Å) [CeS₆ octahedron, angles 83 to 97°]", "Th": "6 S at 2.78 Å [ThS₆ octahedron, angles 86 to 94°]", "S1": "3 Ce at 2.86 Å and 3 Na at 2.96 Å", "S2": "1 Th at 2.78 Å, 2 Ce at 2.87 Å and 2 Na at 2.95 Å"}, "lowest_mixture_of_other_formulas": [{"formula": "NaCeS2", "space_group": "R-3m", "share_of_atoms": 0.8, "formation_energy_eV_per_atom": -2.076, "structure_is_from": "the Materials Project"}, {"formula": "ThS2", "space_group": "Pnma", "share_of_atoms": 0.2, "formation_energy_eV_per_atom": -2.329, "structure_is_from": "the Materials Project"}], "energy_above_that_mixture_meV_per_atom": 43}, "notes_on_the_results": {"notes": ["Through its 6 S, Na shares edges with 4 Na, 4 Ce and 2 Th, and corners with 6 Ce. Through its 6 S, Ce shares edges with 4 Na, 4 Ce and 2 Th, and corners with 6 Na. Through its 6 S, Th shares edges with 6 Na and 6 Ce.", "The magnetic order is undecided, since the lowest states are too close to rank with confidence.", "The magnetic order is in doubt, since the runs that ranked the orders may have filled the orbitals differently.", "The band gap is direct, at Γ. Both edges of the gap belong to the majority spin. The valence bands are as high at the zone-boundary point k = (0, 0, 1.5), to within 0.01 eV. Here k is in the reciprocal axes of the conventional cell.", "Beside the open 4f shell of trivalent Ce, the gap in r²SCAN+rVV10 usually opens at the 4f levels, and one of this size was typically a third of HSE06's in our tests."], "on_the_method": {"known_error": "On compounds with a large volume per atom in our tests, it missed measured formation enthalpies by 0.06 eV per atom and volumes by 1.7% on average. Its competing phases and elements may have used any of our builds. Put on one zero, their energies agreed within 0.13 meV per atom in nine of ten, but about one magnetic run in fifty ended in another state."}}, "run_times": {"relaxation_and_ground_state": ["The learned potential PET-MAD, first guess at the structure, which DFT may not use (15 atoms): 14 s on 4 vCPUs (Intel Xeon).", "Our DFT code, r²SCAN+rVV10 single point, 4 runs (15 atoms, spin-polarised): from 1.9 min (3×3×3 k-mesh, light settings) to 3.9 min (3×3×3 k-mesh) on 4 vCPUs (Intel Xeon), summing to 12 min.", "Our DFT code, r²SCAN+rVV10 single point, 9 runs (spin-polarised): from 30 s (15 atoms, 4×4×4 k-mesh, light settings) to 3.0 min (30 atoms, 64 k-points) on 16 vCPUs, summing to 13 min.", "Our DFT code, r²SCAN+rVV10 relaxation (15 atoms, 4×4×4 k-mesh, spin-polarised, 5 steps): 2.9 min on 16 vCPUs (Intel Xeon).", "Our DFT code, r²SCAN+rVV10 single point (15 atoms, 3×3×3 k-mesh, light settings): 8 s on 4 vCPUs (Intel Xeon).", "Our DFT code, r²SCAN+rVV10 single point with band energies, 3 runs (15 atoms, spin-polarised): from 41 s (3×3×3 k-mesh, bands at 12 k-points) to 3.2 min (128 k-points, bands at 134 k-points) on 16 vCPUs, summing to 5.2 min.", "Our DFT code, r²SCAN+rVV10+SOC single point with band energies (15 atoms, 3×3×3 k-mesh, bands at 12 k-points): 35 s on 16 vCPUs (Intel Xeon).", "Together these used 6.7 vCPU-hours."]}}